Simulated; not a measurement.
{"formula": "La3SnO6", "space_group": "R-3", "property": "surface energy and band edges", "of": {"face": "(1 0 -1 1)", "terminations": ["O, with La at 0.25 Å beneath it as cut", "O, with La at 0.30 Å beneath it as cut"]}, "method": {"name": "r²SCAN on a slab, with HSE06 for the band edges that are marked so", "program": "dft", "known_error": "In our tests on ten faces, ionisation energies were on average 0.4 eV off in HSE06 and 0.8 in r²SCAN, and up to 1.1 and 1.7 too low (MgO), and seven faces' affinities 0.3 and 0.4 eV off on average, and up to 0.9 and 1.2; the surface energy is untested."}, "notes": ["The band edges are the crystal's own, and leave out the face's states in the gap, which either side may hold.", "The cut breaks 12.0 La–O (2.35 to 2.55 Å) and 2.0 Sn–O (2.50 Å) bonds per nm², for the two new faces together.", "The slab's two sides differ, so its energy and stress are their means, and any pair of numbers is in the order of the terminations.", "The slab is bare and stoichiometric. A learned potential (PET-OMat) chose its cut and starting positions, from which r²SCAN relaxed it, with its middle held. A reconstruction may have been missed.", "The values leave out spin–orbit coupling.", "The remaining notes are on the crystal's structure and ground state.", "The gap in r²SCAN is typically 20 to 30% too narrow, by our tests."], "caution": "Some of these results are doubtful; see the notes after them.", "values": {"mean_surface_energy_J_per_m2": 0.87, "ionisation_energy_eV": [3.51, 3.36], "electron_affinity_eV": [0.94, 0.79], "ionisation_energy_hse06_eV": [3.83, 3.67], "electron_affinity_hse06_eV": [0.52, 0.36], "empty_surface_states_below_conduction_bottom_eV": 0.36, "mean_tensile_surface_stress_averaged_over_directions_N_per_m": 0.6, "outer_atoms_move_out_from_slab_middle_A": [{"O": -0.52}, {"O": -0.2}]}, "structure": {"cell": {"a": 10.299, "c": 11.44}, "sites": [["La", "18f", 0.0394, 0.2662, 0.203], ["Sn", "3a", 0, 0, 0], ["Sn", "3b", 0, 0, 0.5], ["O", "18f", 0.0274, 0.1756, 0.8899], ["O", "18f", 0.0363, 0.2359, 0.4068]], "relaxed_in": "r²SCAN", "starting_structure": "a calculated one from the Alexandria database", "slab": {"atoms": 60, "thickness_A": 21.1, "surface_cell": {"a": 7.06, "b": 7.06, "gamma": 93.6}}}, "ground_state": {"method": "r²SCAN", "program": "dft", "energy_above_hull_meV_per_atom": 104, "magnetic_order": "none"}, "notes_on_the_results": {"notes": ["The lowest of the face's empty states lies only 1.15 eV under the lower of the two vacuum levels. If it's on that side, it may reach well outside the face.", "Another cut of this face gives 0.8 J/m²."]}, "run_times": {"this_property": ["The learned potential PET-OMat, first guess at the structure, which DFT may not use (20 atoms): 13 s on 4 vCPUs (AMD EPYC).", "The learned potential PET-OMat, screening and relaxations of candidate slabs, 3 runs (at most 128 atoms): from 1.9 min (1 face) to 12 min (14 faces) on 16 vCPUs (AMD EPYC), summing to 16 min.", "r²SCAN single point, 4 runs: from 12 s (20 atoms, 28 k-points) to 2.1 min (100 atoms, 4 k-points, cell with vacuum) on 4 vCPUs, summing to 3.2 min.", "r²SCAN single point, 5 runs: from 39 s (80 atoms, 6 k-points, cell with vacuum) to 5.2 min (200 atoms, 4 k-points, cell with vacuum) on 16 vCPUs, summing to 12 min.", "r²SCAN relaxation in a fixed cell, 2 runs (cell with vacuum): 6 s (80 atoms, 6 k-points, 8 steps) and 9 s (120 atoms, 2 k-points, 12 steps) on one H100 GPU.", "r²SCAN relaxation in a fixed cell (200 atoms, 2 k-points, cell with vacuum, 12 steps): 4.5 min on 16 vCPUs (AMD EPYC).", "r²SCAN single point with band energies (200 atoms, 4 k-points, bands at 14 k-points, cell with vacuum): 6.2 min on 16 vCPUs (AMD EPYC).", "r²SCAN single point with band energies (20 atoms, 3×3×3 k-mesh, bands at 1 k-point): 5 s on 4 vCPUs (AMD EPYC 9R45).", "HSE06 single point with band energies (20 atoms, 32 k-points, bands at 2 k-points): 31 s on 16 vCPUs (AMD EPYC).", "r²SCAN single point with band energies (20 atoms, 32 k-points, bands at 1 k-point): 7 s on 4 vCPUs (AMD EPYC).", "r²SCAN single point with band energies, 3 runs (cell with vacuum): from 84 s (60 atoms, 9 k-points, bands at 20 k-points) to 4.8 min (160 atoms, 3 k-points, bands at 11 k-points) on 16 vCPUs (Intel Xeon), summing to 11 min.", "r²SCAN single point (120 atoms, 2 k-points, cell with vacuum): 4 s on one H100 GPU.", "r²SCAN single point, 7 runs (cell with vacuum): from 27 s (40 atoms, 9 k-points) to 1.7 min (160 atoms, 3 k-points) on 16 vCPUs (Intel Xeon), summing to 6.0 min.", "r²SCAN single point, 3 runs: from 19 s (20 atoms, 36 k-points) to 33 s (40 atoms, 4 k-points, cell with vacuum) on 4 vCPUs (Intel Xeon), summing to 78 s.", "HSE06 single point, 3 runs (cell with vacuum): from 64 s (40 atoms, 4 k-points) to 4.3 min (120 atoms, 2 k-points) on 16 vCPUs, summing to 7.4 min.", "r²SCAN relaxation in a fixed cell, 5 runs (cell with vacuum): from 50 s (40 atoms, 9 k-points, 12 steps) to 4.3 min (120 atoms, 6 k-points, 11 steps) on 16 vCPUs (Intel Xeon), summing to 13 min.", "Together these used 21 vCPU-hours and 18 s of an H100.", "These runs were for 5 cuts of its faces together."]}}